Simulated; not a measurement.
{"formula": "K3Sr2NpS6", "space_group": "C2/m", "property": "magnetic ground state among collinear orders", "method": {"name": "r²SCAN+rVV10", "program": "dft", "known_error": "On compounds of Ce, Yb and the actinides in our tests, it told rightly whether a magnet has a net moment or is an antiferromagnet in 29 of 41, and gave moments to 30 of 43 that have no magnetic order."}, "notes": ["The moments are spins alone, and a site's is that within a sphere whose radius is about 0.4 of its atom's shortest bond.", "A label such as S1 counts that element's sites, in the structure's order.", "The values with spin–orbit coupling rest on a further run, with no atom moved and the spins started along c. All the others leave it out. A small change in an actinide's spin doesn't show that the coupling matters little.", "A partly filled 5f shell has several states in r²SCAN, and a calculation can end in one that is up to 0.1 eV per atom above the lowest, with another gap and another ranking of the magnetic orders.", "The moments on neptunium are the spins alone, without the orbital moment, which opposes the spin and is usually as large or larger. The real moments on neptunium, and their order, may be quite different, or they may vanish.", "r²SCAN puts the filled 5f levels of neptunium too high and the empty ones too low, so the real gap may be much wider than r²SCAN's."], "caution": "Some of these results are doubtful; see the notes after them.", "values": {"magnetic_order": "antiferromagnetic", "kind_of_order_is_decided_in_this_method": true, "net_moment_μB_per_formula_unit": 0.0, "site_moments_μB": {"Np": [2.39, -2.39], "S1": [0.08, -0.08], "S2": [0.07, -0.07]}, "with_spin_orbit": {"sizes_of_spin_moments_μB": {"Np": 2.19}}, "without_it_on_the_same_k_points": {"sizes_of_spin_moments_μB": {"Np": 2.39}}, "list_of_orders": [{"order": "the ground state's order (spins opposed in 2/3 of the Np–Np pairs at 7.27 Å and all at 7.65 Å)", "energy_meV_per_magnetic_atom": -2.0}, {"order": "spins opposed in 2/3 of the Np–Np pairs at 7.27 Å and none at 7.65 Å", "energy_meV_per_magnetic_atom": -2.0}, {"order": "spins opposed in 1/3 of the Np–Np pairs at 7.27 Å and none at 7.65 Å", "energy_meV_per_magnetic_atom": -1.1}, {"order": "spins opposed in none of the Np–Np pairs at 7.27 Å and all at 7.65 Å", "energy_meV_per_magnetic_atom": -0.2}, {"order": "parallel spins", "energy_meV_per_magnetic_atom": 0}]}, "structure": {"cell": {"a": 7.274, "b": 12.593, "c": 7.646, "beta": 108.59}, "sites": [["K", "2a", 0, 0, 0], ["K", "4g", 0, 0.3275, 0], ["Sr", "4h", 0, 0.1666, 0.5], ["Np", "2d", 0, 0.5, 0.5], ["S", "4i", 0.2733, 0, 0.7091], ["S", "8j", 0.2202, 0.3501, 0.7101]], "relaxed_in": "r²SCAN+rVV10", "starting_structure": "a calculated one from the Alexandria database"}, "ground_state": {"method": "r²SCAN+rVV10", "program": "dft", "energy_above_hull_meV_per_atom": 18}, "notes_on_the_results": {"notes": ["By their coarse meshes of k-points, the list's energies can be several meV off.", "Spins are opposed in 2/3 of the Np–Np pairs at 7.27 Å and in all at 7.65 Å. With its spins parallel, the net moment is 2.00 μB per formula unit, which counts the spin outside the spheres too.", "This is the lowest state found from eight collinear starts. The list's distances and energies, per Np, are from rougher runs with fewer k-points, on the structure relaxed from parallel spins. With the full k-points, and relaxed only where that promised a gain, this state lies 1.9 meV per Np below parallel spins. Relaxing this order promised next to no gain, so its structure is the one to which the parallel start relaxed. The list leaves out further states, from +30 up."]}}